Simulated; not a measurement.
{"formula": "Ca2Mn(BO3)2", "space_group": "C2/m", "property": "electric field gradients and quadrupole couplings", "method": {"name": "r²SCAN+U (U = 1.7 eV on Mn)", "program": "dft", "known_error": "In our tests on 74 crystals, none a known magnet or with a U, 83 quadrupole couplings lay typically 10% from the measured ones, but small ones can be far off, and in four salts with nearly degenerate d orbitals Fe's Mössbauer splittings were mostly 1.6 to 3 times too large."}, "notes": ["The gradients are for atoms at rest. Vzz is the tensor's principal value of largest size. A coupling is the size of eQVzz/h, for the isotope's tabulated quadrupole moment Q (Stone, IAEA, INDC(NDS)-0833, 2021). A site's number counts its element's sites in the structure's order.", "The gradients are those of the magnetic state, whose order, uneven filling of the orbitals or slight distortion can give a site a gradient or an asymmetry that the structure's symmetry forbids. Where it makes a site's atoms differ, the largest is given. An NQR line leaves out the hyperfine field of that order, which would split it.", "The remaining notes are on the crystal's structure and ground state.", "In our tests on oxides of divalent Mn or Ni, the gap in r²SCAN with a U was mostly too narrow, by up to 1.8 eV.", "r²SCAN+U can choose the wrong magnetic order, or give one to a crystal that really has none."], "values": {"sites": {"Ca": {"Vzz_1e21_V_per_m2": -0.79, "asymmetry": 0.7, "isotope": "43Ca", "quadrupole_coupling_size_MHz": 0.78, "highest_NQR_line_MHz": 0.158}, "Mn": {"Vzz_1e21_V_per_m2": -3.18, "asymmetry": 0.46, "isotope": "55Mn", "quadrupole_coupling_size_MHz": 25.4, "highest_NQR_line_MHz": 7.33}, "B": {"Vzz_1e21_V_per_m2": 2.69, "asymmetry": 0.11, "Vzz_axis": "along c", "isotope": "11B", "quadrupole_coupling_size_MHz": 2.64, "highest_NQR_line_MHz": 1.32}, "O1": {"Vzz_1e21_V_per_m2": -6.84, "asymmetry": 0.73, "isotope": "17O", "quadrupole_coupling_size_MHz": 4.23, "highest_NQR_line_MHz": 1.17}, "O2": {"Vzz_1e21_V_per_m2": -5.35, "asymmetry": 0.65, "isotope": "17O", "quadrupole_coupling_size_MHz": 3.31, "highest_NQR_line_MHz": 0.928}}}, "structure": {"cell": {"a": 8.79, "b": 5.103, "c": 6.009, "beta": 118.14}, "sites": [["Ca", "4i", 0.2035, 0, 0.6822], ["Mn", "2a", 0, 0, 0], ["B", "4i", 0.4541, 0, 0.2471], ["O", "4i", 0.2789, 0, 0.1333], ["O", "8j", 0.0476, 0.2686, 0.3013]], "relaxed_in": "r²SCAN+U (U = 1.7 eV on Mn)", "starting_structure": "a calculated one from the Open Quantum Materials Database"}, "ground_state": {"method": "r²SCAN+U", "program": "dft", "energy_above_hull_meV_per_atom": 24, "magnetic_order": "antiferromagnetic"}, "notes_on_the_results": {"notes": ["By Löwdin's projections, B's p orbital along the axis of Vzz holds 0.56 electrons, and the two across it 0.65 each on average. These counts move charge from anions to cations, so they compare only between sites with like neighbours, and to about 0.03 electron. In our tests an imbalance of under 0.2 electron followed the gradient poorly."]}, "run_times": {"this_property": ["r²SCAN+U single point with electric field gradients (22 atoms, 180 k-points, spin-polarised): 42 s on 16 vCPUs (AMD EPYC).", "r²SCAN+U single point (22 atoms, 180 k-points, spin-polarised): 44 s on 16 vCPUs (AMD EPYC).", "Together these used 23 vCPU-minutes."]}}